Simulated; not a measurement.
{"formula": "Na3PrNd2Te6", "space_group": "C2/m", "property": "refractive index and optical absorption", "method": {"name": "r²SCAN+rVV10 by independent particles, moved to HSE06's gap, without excitons, local fields, phonons or spin–orbit coupling", "program": "our DFT code", "known_error": "We have no test with 4f electrons held in the core, and in our tests on 54 other crystals with direct gaps over 1.2 eV, it missed the refractive index measured below the gap by 3% on average."}, "notes": ["If p, d or f levels of Te form a band edge, spin–orbit coupling mixes them, which can brighten a weak or forbidden transition, though not one that parity forbids. The 4f electrons of Pr and Nd are held in the core, so every transition from or to them is missing, and the real crystal can absorb light below these onsets.", "The onsets share the error of HSE06's gap. In our tests on six semiconductors with 4f electrons in the core, HSE06's gap was narrower than the measured one, mostly an edge of absorption, by 0.35 eV on average and by up to 0.6.", "Coordinates of k are in the reciprocal axes of the conventional cell.", "The remaining notes are on the crystal's structure and ground state.", "Pr and Nd are calculated as trivalent, with their 4f electrons held in the core, so those moments and levels are left out. Their PAW files are pslibrary's, regenerated with an added f projector that was set by agreement with VASP.", "The gap in r²SCAN+rVV10 is typically 20 to 30% too narrow, by our tests.", "With spin–orbit coupling a gap in r²SCAN+rVV10 is usually too narrow, so it needn't be nearer the real one than the gap without.", "The ground state's values with spin–orbit coupling are our DFT code's without it, plus the changes that VASP finds in r²SCAN, since our DFT code can't add it with our PAW files that hold 4f electrons in the core."], "caution": "Some of these results are doubtful; see the notes after them.", "structure": {"cell": {"a": 7.841, "b": 13.58, "c": 7.884, "beta": 109.35}, "sites": [["Na", "2a", 0, 0, 0], ["Na", "4g", 0, 0.3339, 0], ["Pr", "2d", 0, 0.5, 0.5], ["Nd", "4h", 0, 0.1667, 0.5], ["Te", "4i", 0.2461, 0, 0.7438], ["Te", "8j", 0.2488, 0.3324, 0.7438]], "relaxed_in": "r²SCAN+rVV10", "starting_structure": "a calculated one from the Alexandria database"}, "values": {"refractive_index_at_long_wavelengths": 2.65, "electronic_permittivity": 7.03, "refractive_index_at_589_nm": 3.06, "refractive_index_at_589_nm_by_polarisation": {"perpendicular to the ab plane": 2.84, "along b": 3.16, "along a": 3.16}, "birefringence_at_long_wavelengths": 0.17, "birefringence_at_589_nm": 0.321, "abbe_number": null, "onset_of_direct_absorption_at_1_per_μm_eV": 2.65, "onset_above_band_gap_eV": 0.94, "onset_of_direct_absorption_at_10_per_μm_eV": 2.71, "direct_absorption_at_589_nm_per_μm": 0, "efficiency_of_an_ideal_solar_cell_0.5_μm_thick_by_direct_absorption_percent": 5.8}, "ground_state": {"method": "r²SCAN+rVV10", "program": "our DFT code", "energy_above_hull_meV_per_atom": 0, "magnetic_order_without_4f_moments": "none"}, "notes_on_the_results": {"notes": ["Every transition is moved up by 0.37 eV, which makes the least direct gap 2.26 eV, as in HSE06. The band gap in HSE06 is 1.71 eV, and without phonons nothing is absorbed between the two.", "The transition across r²SCAN+rVV10's least direct gap, at a point near k = (0, 0.78, 0), is forbidden or nearly so: its Kane energy 2|p|²/m is under 0.01 eV. The first transition at that point whose mean Kane energy is 1 eV or more lies 0.53 eV higher.", "Direct absorption that is under 1 per μm, but can still matter in a thick piece, begins at the least direct gap of 2.26 eV.", "The polarisations' onsets lie close together: their spread, from where one reaches 1 per μm to where all do, is 0.03 eV.", "Up to 9 eV, the mean ε₂, smoothed by 0.1 eV, has peaks of 15 at 3.0 eV and 11 at 5.1 eV.", "The mean index rises by 0.6587 from 656 to 486 nm, for an Abbe number of 3.1, which doesn't count, since the crystal absorbs at or near those wavelengths.", "Sunlight (AM1.5G) offers 22.1 mA/cm² above the band gap of 1.71 eV, of which a film 500 nm thick on a mirror, with no reflection at its front, absorbs 4.6 by direct transitions. With only the radiative loss of a perfect absorber with that gap, a film's efficiency would be 5.8%. With so indirect a gap a real film also absorbs with a phonon's help, as silicon does, and could be far more efficient.", "Spin–orbit coupling, which is left out, narrows the least direct gap by an estimated 0.13 eV, and may move the onsets by as much.", "The remaining notes are on the crystal's structure and ground state.", "The ground state's band edges weren't searched for again with spin–orbit coupling, so its gap with that may be too wide."]}, "run_times": {"this_property": ["Our DFT code, HSE06 single point with band energies (12 atoms, 36 k-points, bands at 5 k-points): 3.9 min on 16 vCPUs (Intel Xeon).", "Our DFT code, r²SCAN+rVV10 single point with independent-particle optics (12 atoms, 36 k-points, 162 bands, k·p interpolation between the k-points): 68 s on 4 vCPUs (AMD EPYC).", "Our DFT code, r²SCAN+rVV10 single point with independent-particle optics (12 atoms, 36 k-points, 1 k-point for the optics, 39 empty bands): 22 s on 4 vCPUs (AMD EPYC).", "Together these used 69 vCPU-minutes."]}}